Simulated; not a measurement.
{"formula": "RbLiHfO3", "space_group": "Cmcm", "property": "spin–orbit splittings at the band edges", "method": {"name": "r²SCAN with spin–orbit coupling", "program": "dft", "known_error": "In our tests on 11 semiconductors with no atom heavier than tellurium, r²SCAN's split-off energies were typically 5% under the measured ones (in Carrier and Wei, arXiv:cond-mat/0403409), while its gaps are usually too narrow, and its spin splittings have had only one test against measurement (Sakano et al., arXiv:1205.3005)."}, "notes": ["The bands, and so the gap, were made self-consistent with spin–orbit coupling, with no atom moved.", "The crystal has an inversion, which with time reversal keeps every level twofold, so no band's spins are split.", "Coordinates of k are in the reciprocal axes of the conventional cell.", "The remaining notes are on the crystal's structure and ground state.", "The gap in r²SCAN is typically 20 to 30% too narrow, by our tests."], "values": {"r²SCAN_gap_without_the_coupling_eV": 4.65, "r²SCAN_gap_with_the_coupling_eV": 4.65, "valence_top_at": "near k = (0.22, 1, 0.38)", "conduction_bottom_at": "near k = (0.5, 0.17, 0)", "valence_spin_splitting_meV": 0, "valence_spin_splitting_coefficient_α_eV_Å": 0, "conduction_spin_splitting_meV": 0, "conduction_spin_splitting_coefficient_α_eV_Å": 0}, "structure": {"cell": {"a": 3.258, "b": 12.484, "c": 8.36}, "sites": [["Rb", "4c", 0, 0.2717, 0.25], ["Li", "4c", 0, 0.5539, 0.25], ["Hf", "4a", 0, 0, 0], ["O", "4c", 0, 0.9739, 0.25], ["O", "8f", 0, 0.3957, 0.5408]], "relaxed_in": "r²SCAN", "starting_structure": "a calculated one from the Alexandria database"}, "ground_state": {"method": "r²SCAN", "program": "dft", "energy_above_hull_meV_per_atom": 18, "magnetic_order": "none"}, "notes_on_the_results": {"notes": ["Without the coupling, neither edge is a threefold level that lies clear of the other bands, so no split-off energy is given."]}, "run_times": {"this_property": ["r²SCAN+SOC single point with band energies (12 atoms, 81 k-points, with a search for the band edges over many further k-points): 17 s on 16 vCPUs (Intel Xeon)."]}}